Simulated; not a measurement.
{"formula": "CuMn2O6", "space_group": "P-31m", "property": "electric field gradients and quadrupole couplings", "method": {"name": "r²SCAN+U+rVV10 (U = 3 eV on Cu and 1.7 eV on Mn)", "program": "dft", "known_error": "In our tests on 74 crystals, none a known magnet or with a U, 83 quadrupole couplings lay typically 10% from the measured ones, but small ones can be far off, and in four salts with nearly degenerate d orbitals Fe's Mössbauer splittings were mostly 1.6 to 3 times too large."}, "notes": ["The gradients are for atoms at rest. Vzz is the tensor's principal value of largest size. A coupling is the size of eQVzz/h, for the isotope's tabulated quadrupole moment Q (Stone, IAEA, INDC(NDS)-0833, 2021).", "The gradients are those of the magnetic state, whose order, uneven filling of the orbitals or slight distortion can give a site a gradient or an asymmetry that the structure's symmetry forbids. Where it makes a site's atoms differ, the largest is given. An NQR line leaves out the hyperfine field of that order, which would split it.", "The remaining notes are on the crystal's structure and ground state.", "r²SCAN+U+rVV10 can choose the wrong magnetic order, or give one to a crystal that really has none."], "caution": "Some of these results are doubtful; see the notes after them.", "structure": {"cell": {"a": 5.019, "c": 4.151}, "sites": [["Cu", "1a", 0, 0, 0], ["Mn", "2c", "1/3", "2/3", 0], ["O", "6k", 0.3453, 0, 0.2281]], "relaxed_in": "r²SCAN+U+rVV10 (U = 3 eV on Cu and 1.7 eV on Mn)", "starting_structure": "a calculated one from the Alexandria database"}, "values": {"sites": {"Cu": {"Vzz_1e21_V_per_m2": -0.28, "asymmetry": 0.0, "Vzz_axis": "along c", "isotope": "63Cu", "quadrupole_coupling_size_MHz": 1.52, "highest_NQR_line_MHz": 0.758}, "Mn": {"Vzz_1e21_V_per_m2": 2.67, "asymmetry": 0.0, "isotope": "55Mn", "quadrupole_coupling_size_MHz": 21.3, "highest_NQR_line_MHz": 6.4}, "O": {"Vzz_1e21_V_per_m2": -0.83, "asymmetry": 0.05, "isotope": "17O", "quadrupole_coupling_size_MHz": 0.513, "highest_NQR_line_MHz": 0.154}}}, "ground_state": {"method": "r²SCAN+U+rVV10", "program": "dft", "energy_above_hull_meV_per_atom": 223, "magnetic_order": "ferrimagnetic"}, "notes_on_the_results": {"notes": ["By Löwdin's projections, Cu's d orbitals hold 9.09 electrons, and dxy + dx²−y² − (dxz + dyz)/2 − dz² is −0.08, with z along the axis of Vzz. These counts move charge from anions to cations, so they compare only between sites with like neighbours, and to about 0.03 electron. A positive imbalance makes Vzz more positive, but uneven p orbitals, which aren't counted, often outweigh it.", "At Mn and O, a coarser mesh of k-points may change the gradient by up to a quarter, or by 0.04 × 10²¹ V/m² where it is small.", "The remaining notes are on the crystal's structure and ground state.", "The electrons with a U may settle in several states, and this is the lowest that a search found in this cell.", "The crystal comes out as a metal with its U, which suits insulators: a U favours moments, and an order of charges or orbitals that would open a gap can be missed."]}, "run_times": {"this_property": ["r²SCAN+U+rVV10 single point with electric field gradients, 2 runs (9 atoms, spin-polarised): 41 s (2,535 k-points) and 67 s (5,120 k-points) on 16 vCPUs (AMD EPYC).", "r²SCAN+U+rVV10 single point (9 atoms, 1,200 k-points, spin-polarised): 28 s on 16 vCPUs (AMD EPYC).", "Together these used 36 vCPU-minutes."]}}